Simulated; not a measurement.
{"formula": "Ca2Rh2ZnSn3", "space_group": "Cm", "property": "Bader charges", "method": {"name": "r²SCAN, with Bader's analysis of the density", "program": "our DFT code", "known_error": "In our tests on over 100 crystals, our DFT code's and VASP's mean charges of an element differed by 0.01 e in the median, and by about 0.3 e at most, in perchlorates, where our DFT code's match a calculation with all the electrons."}, "notes": ["Sites are numbered by element in the order of the structure's list, and are given only where an element's atoms differ by 0.05 e or more.", "A Bader charge is not an oxidation state: in a salt it's usually smaller, and in an alloy it also counts how the atoms share the space.", "Our own script averages the atoms' charges, and gives any maximum of the density on a bond between two like atoms of a non-metal or metalloid to those atoms.", "Electrons between the atoms, as in an electride, count as an atom's unless the density has a maximum there.", "The values leave out spin–orbit coupling."], "structure": {"cell": {"a": 10.615, "b": 4.348, "c": 7.419, "beta": 90.29}, "sites": [["Ca", "2a", 0, 0, 0], ["Ca", "2a", 0.1317, 0, 0.4781], ["Rh", "2a", 0.2738, 0, 0.9919], ["Rh", "2a", 0.851, 0, 0.4953], ["Zn", "2a", 0.7232, 0, 0.1881], ["Sn", "2a", 0.4141, 0, 0.2899], ["Sn", "2a", 0.4175, 0, 0.6937], ["Sn", "2a", 0.708, 0, 0.8]], "relaxed_in": "r²SCAN", "starting_structure": "a calculated one from the Open Quantum Materials Database"}, "values": {"mean_charges_e": {"Ca": 1.38, "Rh": -1.19, "Zn": -0.02, "Sn": -0.12}, "charges_of_unlike_sites_e": {"Sn1": -0.25, "Sn2": -0.04, "Sn3": -0.06}, "mean_basin_volumes_Å3": {"Ca": 14.1, "Rh": 23.4, "Zn": 18.6, "Sn": 25.9}}, "ground_state": {"method": "r²SCAN", "program": "our DFT code", "energy_above_hull_meV_per_atom": 24, "magnetic_order": "none"}, "run_times": {"this_property": ["Our DFT code, r²SCAN single point with Bader charges (8 atoms, 540 k-points): 18 s on 16 vCPUs (AMD EPYC)."]}}